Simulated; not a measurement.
{"formula": "Sr14Fe14O39", "space_group": "P1", "property": "magnetic ground state among collinear orders", "method": {"name": "r²SCAN+U (U = 2.5 eV on Fe)", "program": "dft", "known_error": "On oxides and halides with a U in our tests, it told rightly whether a magnet has a net moment or is an antiferromagnet in 158 of 184, missed measured ordered moments by 0.3 μB on average, and gave an order to 10 of 11 that really have none. Its competing phases and elements may have used any of our builds. Put on one zero, their energies agreed within 0.13 meV per atom in nine of ten, but about one magnetic run in fifty ended in another state."}, "notes": ["The moments are spins alone, and a site's is that within a sphere whose radius is about 0.4 of its atom's shortest bond.", "A label such as Fe1 counts that element's sites, in the structure's order.", "In our tests on oxides, the gap in r²SCAN with a U missed measured ones by 0.5 eV on average, and was about as often too wide as too narrow."], "caution": "Some of these results are doubtful; see the notes after them.", "structure": {"cell": {"a": 5.491, "b": 12.242, "c": 13.429, "alpha": 68.71, "beta": 90.4, "gamma": 77.2}, "sites": [["Sr", "1a", 0, 0, 0], ["Sr", "1a", 0.0091, 0.0119, 0.4952], ["Sr", "1a", 0.1455, 0.7279, 0.9184], ["Sr", "1a", 0.1544, 0.7141, 0.4182], ["Sr", "1a", 0.2867, 0.4343, 0.348], ["Sr", "1a", 0.2896, 0.4326, 0.8412], ["Sr", "1a", 0.418, 0.1529, 0.2799], ["Sr", "1a", 0.4294, 0.1493, 0.7761], ["Sr", "1a", 0.5656, 0.8612, 0.2003], ["Sr", "1a", 0.5742, 0.8639, 0.7045], ["Sr", "1a", 0.7075, 0.5787, 0.1371], ["Sr", "1a", 0.7185, 0.5753, 0.6301], ["Sr", "1a", 0.8593, 0.2993, 0.5537], ["Sr", "1a", 0.8475, 0.2844, 0.0662], ["Fe", "1a", 0.0079, 0.9972, 0.7388], ["Fe", "1a", 0.0118, 0.0113, 0.237], ["Fe", "1a", 0.1401, 0.7182, 0.6675], ["Fe", "1a", 0.138, 0.7186, 0.1684], ["Fe", "1a", 0.2896, 0.4362, 0.5949], ["Fe", "1a", 0.3031, 0.427, 0.1019], ["Fe", "1a", 0.422, 0.1481, 0.0254], ["Fe", "1a", 0.4372, 0.1533, 0.5266], ["Fe", "1a", 0.5595, 0.8577, 0.4619], ["Fe", "1a", 0.5764, 0.8663, 0.9556], ["Fe", "1a", 0.6904, 0.5837, 0.877], ["Fe", "1a", 0.7188, 0.5781, 0.3808], ["Fe", "1a", 0.8529, 0.3003, 0.8177], ["Fe", "1a", 0.855, 0.2915, 0.3145], ["O", "1a", 0.0573, 0.8684, 0.2156], ["O", "1a", 0.0636, 0.3624, 0.1894], ["O", "1a", 0.0588, 0.8605, 0.701], ["O", "1a", 0.0505, 0.346, 0.7097], ["O", "1a", 0.1322, 0.2025, 0.9075], ["O", "1a", 0.1572, 0.2211, 0.4155], ["O", "1a", 0.1857, 0.5716, 0.1182], ["O", "1a", 0.2007, 0.5672, 0.638], ["O", "1a", 0.207, 0.0806, 0.6397], ["O", "1a", 0.2058, 0.0875, 0.1313], ["O", "1a", 0.2858, 0.9392, 0.8427], ["O", "1a", 0.2874, 0.9387, 0.351], ["O", "1a", 0.3303, 0.31, 0.041], ["O", "1a", 0.3683, 0.779, 0.5674], ["O", "1a", 0.3447, 0.7894, 0.0642], ["O", "1a", 0.3587, 0.299, 0.5627], ["O", "1a", 0.4093, 0.6425, 0.7785], ["O", "1a", 0.424, 0.6487, 0.2685], ["O", "1a", 0.5127, 0.5085, 0.9936], ["O", "1a", 0.5083, 0.5161, 0.4901], ["O", "1a", 0.5014, 0.0021, 0.9959], ["O", "1a", 0.5221, -0.0009, 0.4927], ["O", "1a", 0.5726, 0.354, 0.2084], ["O", "1a", 0.5731, 0.36, 0.7129], ["O", "1a", 0.6576, 0.2185, 0.4256], ["O", "1a", 0.6553, 0.7404, 0.4034], ["O", "1a", 0.656, 0.215, 0.9148], ["O", "1a", 0.6663, 0.7142, 0.9218], ["O", "1a", 0.706, 0.0731, 0.1486], ["O", "1a", 0.7258, 0.0888, 0.6461], ["O", "1a", 0.7911, 0.4373, 0.345], ["O", "1a", 0.8036, 0.9479, 0.8493], ["O", "1a", 0.8218, 0.432, 0.869], ["O", "1a", 0.8649, 0.7968, 0.5452], ["O", "1a", 0.8604, 0.7903, 0.0672], ["O", "1a", 0.9152, 0.1309, 0.2889], ["O", "1a", 0.9435, 0.6479, 0.2729], ["O", "1a", 0.9115, 0.646, 0.7801], ["O", "1a", 1.0071, 0.5084, 0.4918]], "relaxed_in": "r²SCAN+U (U = 2.5 eV on Fe)", "starting_structure": "a calculated one from the Materials Project"}, "values": {"magnetic_order": "antiferromagnetic", "kind_of_order_is_decided_in_this_method": true, "net_moment_μB_per_formula_unit": 0.0, "site_moments_μB": {"Fe1": [3.25, -3.25], "Fe2": [3.27, -3.27], "Fe3": [3.68, -3.68], "Fe4": [3.34, -3.34], "Fe5": [3.43, -3.43], "Fe6": [3.34, -3.34], "Fe7": [3.78, -3.78], "Fe8": [3.77, -3.77], "Fe9": [3.32, -3.32], "Fe10": [3.75, -3.75], "Fe11": [3.31, -3.31], "Fe12": [3.71, -3.71], "Fe13": [3.18, -3.18], "Fe14": [3.73, -3.73], "O1": [0.12, -0.12], "O3": [0.1, -0.1], "O4": [0.04, -0.04], "O6": [0.14, -0.14], "O7": [0.09, -0.09], "O9": [0.04, -0.04], "O10": [0.09, -0.09], "O11": [0.07, -0.07], "O12": [0.08, -0.08], "O14": [0.1, -0.1], "O15": [0.05, -0.05], "O17": [0.11, -0.11], "O18": [0.04, -0.04], "O19": [0.06, -0.06], "O22": [0.09, -0.09], "O23": [0.11, -0.11], "O24": [0.07, -0.07], "O26": [0.09, -0.09], "O27": [0.08, -0.08], "O28": [0.05, -0.05], "O29": [0.07, -0.07], "O33": [0.08, -0.08], "O34": [0.05, -0.05], "O36": [0.09, -0.09], "O39": [0.04, -0.04]}, "list_of_orders": [{"order": "the ground state's order (spins opposed in all of the Fe11–Fe3 pairs at 3.75 Å, all of the Fe11–Fe13 pairs at 3.76 Å, all of the Fe3–Fe9 pairs at 3.78 Å, all of the Fe5–Fe8 pairs at 3.82 Å and all of the Fe12–Fe4 pairs at 3.83 Å)", "energy_meV_per_magnetic_atom": -75}, {"order": "spins opposed in all of the Fe11–Fe3 pairs at 3.75 Å, all of the Fe11–Fe13 pairs at 3.76 Å, all of the Fe3–Fe9 pairs at 3.78 Å, none of the Fe5–Fe8 pairs at 3.82 Å and all of the Fe12–Fe4 pairs at 3.83 Å", "energy_meV_per_magnetic_atom": -64}, {"order": "spins opposed in none of the Fe11–Fe3 pairs at 3.75 Å, all of the Fe11–Fe13 pairs at 3.76 Å, all of the Fe3–Fe9 pairs at 3.78 Å, all of the Fe5–Fe8 pairs at 3.82 Å and none of the Fe12–Fe4 pairs at 3.83 Å", "energy_meV_per_magnetic_atom": -35}, {"order": "parallel spins", "energy_meV_per_magnetic_atom": 0}]}, "ground_state": {"method": "r²SCAN+U", "program": "dft", "energy_above_hull_meV_per_atom": 18}, "notes_on_the_results": {"notes": ["By their coarse meshes of k-points, the list's energies can be several meV off.", "Spins are opposed in all of the Fe11–Fe3 pairs at 3.75 Å and in all of the Fe11–Fe13 pairs at 3.76 Å. The pairs that O bridges at over 140° are Fe–O–Fe at 3.75 to 3.97 Å (158 to 175°), all opposed; and Fe–O–Fe at 3.88 Å (158 to 179°), 34% opposed.", "This is the lowest state found from 68 collinear starts. The list's distances and energies, per Fe, are from rougher runs with fewer k-points, on one structure close to the final one. With the two compared states relaxed and with the full k-points, this state lies 48 meV per Fe below parallel spins. The list leaves out further states, from −34 up.", "The electrons with a U may settle in several states, and this is the lowest that a search found in this cell."]}}